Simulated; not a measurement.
{"formula": "LaCuTe2", "space_group": "P2_1/c", "property": "Bader charges", "method": {"name": "r²SCAN+rVV10, with Bader's analysis of the density", "program": "our DFT code", "known_error": "In our tests on over 100 crystals, our DFT code's and VASP's mean charges of an element differed by 0.01 e in the median, and by about 0.3 e at most, in perchlorates, where our DFT code's match a calculation with all the electrons."}, "notes": ["Sites are numbered by element in the order of the structure's list, and are given only where an element's atoms differ by 0.05 e or more.", "A Bader charge is not an oxidation state: in a salt it's usually smaller, and in an alloy it also counts how the atoms share the space.", "Our own script averages the atoms' charges, and gives any maximum of the density on a bond between two like atoms of a non-metal or metalloid to those atoms.", "The values leave out spin–orbit coupling.", "The remaining notes are on the crystal's structure and ground state.", "r²SCAN+rVV10 puts Cu's and Ag's filled d levels too high, so such a compound's gap is typically 0.6 to 1.1 eV too narrow, and can close.", "With spin–orbit coupling a gap in r²SCAN+rVV10 is usually too narrow, so it needn't be nearer the real one than the gap without."], "values": {"mean_charges_e": {"La": 1.72, "Cu": 0.18, "Te": -0.95}, "charges_of_unlike_sites_e": {"Te1": -1.0, "Te2": -0.9}, "mean_basin_volumes_Å3": {"La": 23.7, "Cu": 16.0, "Te": 37.7}}, "structure": {"cell": {"a": 7.117, "b": 7.858, "c": 8.67, "beta": 108.22}, "sites": [["La", "4e", 0.2224, 0.2056, 0.0545], ["Cu", "4e", 0.2535, 0.7469, 0.3244], ["Te", "4e", 0.0089, 0.004, 0.2811], ["Te", "4e", 0.4386, 0.6911, 0.6214]], "relaxed_in": "r²SCAN+rVV10", "starting_structure": "a calculated one from the Alexandria database"}, "ground_state": {"method": "r²SCAN+rVV10", "program": "our DFT code", "energy_above_hull_meV_per_atom": 102, "magnetic_order": "none"}, "notes_on_the_results": {"notes": ["The remaining notes are on the crystal's structure and ground state.", "Another structure of this formula, one built by analogy with a form of LaCuSe₂, in space group P2_1/c too but with its atoms arranged differently, lies 56 meV per atom below the crystal."]}, "run_times": {"this_property": ["Our DFT code, r²SCAN+rVV10 single point with Bader charges (16 atoms, 90 k-points): 25 s on 16 vCPUs (Intel Xeon)."]}}